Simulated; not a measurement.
{"material": "amorphous Hf₁O₁.₇₁N₀.₁₉ on monolayer MoS₂", "family": "amorphous insulators on monolayer channels", "design": {"channel": "MoS2", "host": "Hf", "guest": null, "share": 0.3, "nitrogen": 0.1}, "what": "one periodic stack of amorphous Hf₁O₁.₇₁N₀.₁₉ and monolayer MoS₂, with two interfaces", "formula": "Hf38Mo12H8N8O68S24", "method": "A stack is periodic, with one perfect trigonal prismatic sheet of 12 formula units between the two faces of a film of the insulator. The film was melted and quenched alone by the learned potential PET-MAD, with every mass set to 25 u, and four hydrogens on each face, which extra anions balance (two H₂O in an oxide). Restraints kept it within 21 Å, the anions apart, and each hydrogen on an anion near its face. That potential, with D3's dispersion, laid the sheet on the film and set the stack's height. Then r²SCAN+rVV10 relaxed its atoms for up to about eight steps at Γ, and r²SCAN at one other k-point lined up the sheet and the film's middle by the potentials at their atoms. The insulator's edges are medians over 6 cells of the glass alone, which PET-MAD quenched and r²SCAN relaxed. They are from PBE0 with 1/ε∞ of exact exchange, in one snapshot of PET-MAD's zero-point and 300 K vibrations. The sheet is cut from the 2H crystal, as r²SCAN+rVV10 relaxes that. Its edges are the free sheet's in HSE06, each moved as spin–orbit coupling moves r²SCAN's. The code is our DFT code, but for the crystal, the spin–orbit shifts and the glass's ε∞, which are VASP's.", "check_against_measurements": {"summary": "This method failed its check, against 20 barriers for holes by photoemission on MoS₂ and WS₂ of one or more layers. A change of insulator was 1.31 eV off (root mean square), where 0.5 was allowed and predicting no change gives 1.28. The values were 1.0 eV off, and the worst, one each of TiO₂ and ZnO, 2.5 eV. Three changes of channel on silica were 0.95 eV off, against 0.57. Six conduction edges by internal photoemission were from 0.4 eV too low to 1.4 eV too high. These figures are from before hydrogen was tethered to the anions in the melt. The channel's gap, which the barrier for electrons subtracts, is unchecked, as are the density, the permittivity and the bonds.", "properties": {}}, "caveats": ["The barriers rest on the dipoles of the film's faces, which the potential and the assumed amount of hydrogen set, and the standard errors leave that out. The potential feels no long-range field, and nothing keeps a film unpolarised. So a stack's barriers are for the film's middle, between faces whose own can differ by 2 eV. An insulator that is grown on a sheet may meet it quite differently, and its screening of the sheet's gap isn't included.", "A stack has a gap if r²SCAN gives it over 0.3 eV at its one k-point. The others are averaged in, and the mean is unsound if they are the majority.", "By our own rule, a cell is partly crystallised if its cations' strongest Bragg peak is over half a perfect crystal's. Glassy ones have 0.15 to 0.4 of it, and some lie between.", "The hybrid's gaps of these glasses can miss those of real films by about 2 eV either way. Silica's is 9.9 eV against a measured 8.9 (Afanas'ev and Stesmans, 2000).", "The quick quench leaves defects in some films, such as molecules of water, or silicon with under four anions."], "against_photoemission": "This very pair wasn't compared. In the check's HfO₂ on multilayer MoS₂, the barrier for holes is 0.19 eV above the median of 2 series of measurements (whose values span 0.2 eV). Nitrogen moves the valence edge, and this design may miss by another amount.", "this_stack": {"electron_barrier_ev": 2.39, "hole_barrier_ev": 0.816, "r2scan_gap_at_one_k_point_ev": 1.992}, "mean_of_all_stacks": {"electron_barrier_ev": 2.334, "hole_barrier_ev": 0.873, "percent_with_a_gap": 100.0}, "partly_crystallised": false, "strongest_bragg_peak_of_the_cations": 0.284, "closest_pair_across_without_hydrogen": {"atoms": "S–O", "angstrom": 2.99}, "hydrogens_on_no_anion": 0, "oxygens_with_two_or_more_hydrogens": 0, "quench_ps": 13.8, "structure_from_learned_potential": {"lattice_angstrom": [[11.0, 0.0, 0.0], [-5.5, 9.526, 0.0], [0.0, 0.0, 24.646]], "sites_fractional": [["Mo", 0.1706, 0.6666, 0.0718], ["S", 0.8387, 0.3351, 0.0089], ["S", 0.8376, 0.3328, 0.1351], ["Mo", 0.337, 0.0007, 0.071], ["S", 0.004, 0.6665, 0.0092], ["S", 0.0054, 0.6681, 0.1353], ["Mo", 0.1708, 0.167, 0.0714], ["S", 0.837, 0.8316, 0.0093], ["S", 0.8389, 0.8347, 0.1354], ["Mo", 0.3367, 0.4998, 0.0722], ["S", 0.0046, 0.1678, 0.0083], ["S", 0.0048, 0.1675, 0.1347], ["Mo", 0.5038, 0.8328, 0.0718], ["S", 0.171, 0.5003, 0.0089], ["S", 0.1703, 0.5003, 0.135], ["Mo", 0.5029, 0.3328, 0.0722], ["S", 0.1701, 0.0002, 0.0082], ["S", 0.1717, 0.0015, 0.1344], ["Mo", 0.6707, 0.668, 0.0732], ["S", 0.3377, 0.3342, 0.0089], ["S", 0.3363, 0.3331, 0.1351], ["Mo", 0.8393, 0.9999, 0.0715], ["S", 0.5041, 0.6659, 0.0093], ["S", 0.5028, 0.6672, 0.1357], ["Mo", 0.6716, 0.1675, 0.0713], ["S", 0.3373, 0.833, 0.0084], ["S", 0.3368, 0.8347, 0.134], ["Mo", 0.8386, 0.5003, 0.0727], ["S", 0.5052, 0.1682, 0.0084], ["S", 0.5034, 0.1658, 0.1342], ["Mo", 0.0049, 0.8339, 0.0719], ["S", 0.6713, 0.5026, 0.0111], ["S", 0.6702, 0.4997, 0.1358], ["Mo", 0.0045, 0.334, 0.0718], ["S", 0.6706, 0.9978, 0.0089], ["S", 0.6735, 0.0015, 0.1337], ["Hf", 0.3957, 0.4507, 0.454], ["O", 0.5942, 0.6584, 0.2638], ["O", 0.3281, 0.7043, 0.5866], ["Hf", 0.5064, 0.8097, 0.6436], ["Hf", 0.9314, 0.9891, 0.3362], ["O", 0.5764, 0.6379, 0.4277], ["O", 0.7396, 0.8373, 0.8063], ["O", 0.8331, 0.5493, 0.5281], ["O", 0.434, 0.366, 0.2918], ["O", 0.1463, 0.359, 0.6341], ["O", 0.4142, 0.0784, 0.8791], ["Hf", 0.1294, 0.2333, 0.5734], ["O", 0.1461, 0.0378, 0.3866], ["Hf", 0.7991, 0.9595, 0.5787], ["O", 0.509, 0.2505, 0.8022], ["O", 0.3406, 0.8157, 0.6776], ["Hf", 0.6715, 0.7259, 0.7338], ["Hf", 0.1627, 0.7299, 0.619], ["Hf", 0.74, 0.617, 0.5799], ["O", 0.9094, 0.9547, 0.8846], ["N", 0.1276, 0.8899, 0.8261], ["Hf", 0.2149, 0.5435, 0.5307], ["O", 0.0508, 0.3404, 0.5288], ["Hf", 0.7769, 0.1715, 0.7444], ["Hf", 0.7622, 0.8193, 0.4469], ["O", 0.1491, 0.1415, 0.823], ["Hf", 0.4499, 0.2661, 0.5632], ["Hf", 0.6456, 0.8538, 0.2787], ["O", 0.7641, 0.3113, 0.7968], ["N", 0.7257, 0.8132, 0.6518], ["O", 0.8348, 0.7876, 0.3691], ["Hf", 0.6455, 0.3659, 0.7418], ["O", 0.0835, 0.7681, 0.4061], ["O", 0.6573, 0.2319, 0.3765], ["O", 0.0701, 0.8141, 0.3022], ["Hf", 0.5353, 0.5544, 0.3326], ["N", 0.3061, 0.5952, 0.4548], ["Hf", 0.4252, 0.4242, 0.6748], ["O", 0.7617, 0.0236, 0.3369], ["O", 0.8426, 0.2309, 0.5972], ["O", 0.9607, 0.8551, 0.4775], ["Hf", 0.3097, 0.093, 0.6727], ["O", 0.3196, 0.4629, 0.3633], ["Hf", 0.9075, 0.6361, 0.3522], ["O", 0.4018, 0.589, 0.6665], ["Hf", 0.4642, 0.7767, 0.4156], ["Hf", 0.6397, 0.1676, 0.6312], ["O", 0.5088, 0.7676, 0.7348], ["O", 0.7504, 0.26, 0.4713], ["O", 0.3045, 0.2441, 0.6218], ["O", 0.963, 0.2825, 0.4004], ["O", 0.1045, 0.5809, 0.6875], ["O", 0.9058, 0.6944, 0.6257], ["Hf", 0.2347, 0.9222, 0.3586], ["O", 0.9623, 0.2304, 0.7087], ["O", 0.9552, 0.0794, 0.5236], ["Hf", 0.0852, 0.0705, 0.4657], ["Hf", 0.2989, 0.0921, 0.8145], ["O", 0.5184, 0.2529, 0.6822], ["Hf", 0.1123, 0.4723, 0.4013], ["N", 0.6138, 0.0274, 0.695], ["Hf", 0.6367, 0.2235, 0.8621], ["O", 0.9081, 0.0282, 0.4185], ["Hf", 0.9515, 0.874, 0.6682], ["O", 0.2381, 0.1482, 0.5252], ["Hf", 0.1149, 0.2317, 0.7562], ["Hf", 0.7663, 0.1258, 0.4085], ["Hf", 0.9824, 0.3844, 0.6551], ["O", 0.0326, 0.5228, 0.588], ["N", 0.5916, 0.5168, 0.7289], ["O", 0.0371, 0.5213, 0.473], ["O", 0.7124, 0.5051, 0.3214], ["O", 0.2966, 0.7482, 0.7871], ["O", 0.5368, 0.9291, 0.2424], ["O", 0.9867, 0.0422, 0.6204], ["O", 0.8774, 0.7681, 0.741], ["O", 0.0458, 0.0236, 0.7297], ["Hf", 0.5675, 0.2851, 0.3131], ["Hf", 0.4553, 0.9219, 0.754], ["O", 0.627, 0.2213, 0.2514], ["O", 0.0269, 0.5433, 0.35], ["O", 0.7332, 0.1338, 0.9005], ["O", 0.3651, 0.114, 0.3266], ["O", 0.6151, 0.0293, 0.8074], ["O", 0.1496, 0.9015, 0.651], ["Hf", 0.9701, 0.9197, 0.8028], ["O", 0.6872, 0.391, 0.9004], ["O", 0.107, 0.1709, 0.3045], ["O", 0.2112, 0.2718, 0.433], ["N", 0.4888, 0.3596, 0.3935], ["O", 0.8212, 0.5581, 0.425], ["Hf", 0.0077, 0.697, 0.4815], ["O", 0.2217, 0.4372, 0.7641], ["O", 0.5514, 0.4637, 0.6066], ["O", 0.5299, 0.3871, 0.496], ["Hf", 0.7654, 0.0083, 0.8544], ["O", 0.7328, 0.7731, 0.5364], ["O", 0.9045, 0.1304, 0.8019], ["O", 0.4223, 0.0873, 0.6058], ["O", 0.3147, 0.4271, 0.5345], ["Hf", 0.2774, 0.6174, 0.73], ["O", 0.3729, 0.8817, 0.3891], ["O", 0.8495, 0.917, 0.2656], ["O", 0.6229, 0.9681, 0.5894], ["O", 0.3396, 0.0197, 0.7453], ["N", 0.6491, 0.9246, 0.4483], ["O", 0.1446, 0.7717, 0.5404], ["O", 0.6553, 0.2993, 0.5681], ["N", 0.7809, 0.3242, 0.6902], ["O", 0.5242, 0.7468, 0.3438], ["Hf", 0.2899, 0.2539, 0.3552], ["Hf", 0.6544, 0.3692, 0.4364], ["Hf", 0.8721, 0.3695, 0.5339], ["O", 0.2946, 0.2472, 0.7239], ["H", 0.0641, 0.8289, 0.264], ["H", 0.1015, 0.2068, 0.2696], ["H", 0.4643, 0.8881, 0.2153], ["H", 0.6068, 0.1271, 0.2421], ["H", 0.3725, 0.0072, 0.9067], ["H", 0.7045, 0.4612, 0.9271], ["H", 0.1411, 0.8058, 0.8202], ["H", 0.9841, 0.0077, 0.91]]}, "structure_after_r2scan": {"lattice_angstrom": [[11.0, 0.0, 0.0], [-5.5, 9.526, 0.0], [0.0, 0.0, 24.646]], "sites_fractional": [["Mo", 0.1626, 0.6224, 0.0807], ["S", 0.8292, 0.2907, 0.0179], ["S", 0.8302, 0.2885, 0.145], ["Mo", 0.3301, 0.9568, 0.0802], ["S", 0.9949, 0.6218, 0.0181], ["S", 0.9976, 0.6235, 0.145], ["Mo", 0.1639, 0.1237, 0.0809], ["S", 0.8295, 0.7885, 0.0182], ["S", 0.8312, 0.7904, 0.1454], ["Mo", 0.3297, 0.4563, 0.0809], ["S", 0.9968, 0.1231, 0.0175], ["S", 0.9976, 0.124, 0.1443], ["Mo", 0.4971, 0.7897, 0.0809], ["S", 0.163, 0.4562, 0.0174], ["S", 0.1628, 0.4561, 0.1443], ["Mo", 0.4964, 0.2897, 0.0816], ["S", 0.1624, 0.9562, 0.0174], ["S", 0.1641, 0.957, 0.1444], ["Mo", 0.6633, 0.6241, 0.0825], ["S", 0.3309, 0.2901, 0.0176], ["S", 0.3295, 0.2899, 0.1447], ["Mo", 0.8312, 0.9561, 0.0812], ["S", 0.4977, 0.6232, 0.0179], ["S", 0.4946, 0.6228, 0.1446], ["Mo", 0.6637, 0.1231, 0.0811], ["S", 0.3302, 0.7895, 0.0173], ["S", 0.329, 0.7895, 0.1434], ["Mo", 0.8299, 0.4561, 0.0824], ["S", 0.4981, 0.1244, 0.0173], ["S", 0.4952, 0.1218, 0.1437], ["Mo", 0.9964, 0.7894, 0.0813], ["S", 0.6641, 0.4587, 0.0201], ["S", 0.6625, 0.4563, 0.1458], ["Mo", 0.9961, 0.2898, 0.0808], ["S", 0.6645, 0.9563, 0.0177], ["S", 0.6656, 0.9557, 0.1442], ["Hf", 0.4168, 0.4728, 0.4529], ["O", 0.5988, 0.687, 0.2623], ["O", 0.3382, 0.7268, 0.5815], ["Hf", 0.5178, 0.8329, 0.641], ["Hf", 0.9271, 0.0055, 0.3288], ["O", 0.5926, 0.6558, 0.4196], ["O", 0.7299, 0.8479, 0.8026], ["O", 0.8477, 0.5465, 0.5175], ["O", 0.4533, 0.3886, 0.2927], ["O", 0.1417, 0.3689, 0.6295], ["O", 0.3975, 0.0773, 0.8696], ["Hf", 0.109, 0.2199, 0.5763], ["O", 0.1878, 0.0662, 0.394], ["Hf", 0.7881, 0.9369, 0.5705], ["O", 0.4996, 0.263, 0.7993], ["O", 0.3398, 0.8278, 0.674], ["Hf", 0.6608, 0.7299, 0.7307], ["Hf", 0.171, 0.7442, 0.6144], ["Hf", 0.7232, 0.5777, 0.5727], ["O", 0.8999, 0.964, 0.8813], ["N", 0.122, 0.8989, 0.816], ["Hf", 0.2396, 0.5533, 0.5321], ["O", 0.0704, 0.3478, 0.5235], ["Hf", 0.7703, 0.1881, 0.7406], ["Hf", 0.7795, 0.8306, 0.442], ["O", 0.1286, 0.1425, 0.8199], ["Hf", 0.4395, 0.2982, 0.5637], ["Hf", 0.6371, 0.8794, 0.2769], ["O", 0.753, 0.3225, 0.7952], ["N", 0.7179, 0.819, 0.6499], ["O", 0.8515, 0.8102, 0.3605], ["Hf", 0.6367, 0.3806, 0.7399], ["O", 0.0994, 0.7848, 0.4022], ["O", 0.6813, 0.262, 0.3767], ["O", 0.0991, 0.8381, 0.3004], ["Hf", 0.5496, 0.5811, 0.3303], ["N", 0.3274, 0.6109, 0.4552], ["Hf", 0.3933, 0.4283, 0.6791], ["O", 0.7582, 0.0412, 0.3359], ["O", 0.8426, 0.2642, 0.5921], ["O", 0.9784, 0.877, 0.4709], ["Hf", 0.31, 0.0959, 0.6676], ["O", 0.3339, 0.4831, 0.359], ["Hf", 0.9316, 0.6557, 0.3478], ["O", 0.4001, 0.608, 0.6616], ["Hf", 0.4798, 0.7978, 0.4177], ["Hf", 0.6415, 0.1974, 0.6275], ["O", 0.509, 0.7834, 0.7308], ["O", 0.7492, 0.2667, 0.4739], ["O", 0.2869, 0.2458, 0.6241], ["O", 0.9704, 0.3008, 0.4044], ["O", 0.1027, 0.5954, 0.6835], ["O", 0.8831, 0.6829, 0.6212], ["Hf", 0.2589, 0.9482, 0.3601], ["O", 0.9569, 0.2489, 0.7051], ["O", 0.9443, 0.0794, 0.5198], ["Hf", 0.0921, 0.0961, 0.4615], ["Hf", 0.2885, 0.1084, 0.8044], ["O", 0.5123, 0.261, 0.6822], ["Hf", 0.1346, 0.4844, 0.3999], ["N", 0.6095, 0.0448, 0.6887], ["Hf", 0.6196, 0.2211, 0.8581], ["O", 0.9222, 0.0483, 0.4114], ["Hf", 0.9367, 0.8634, 0.6652], ["O", 0.2325, 0.1699, 0.5245], ["Hf", 0.0973, 0.2286, 0.7523], ["Hf", 0.7751, 0.1421, 0.4094], ["Hf", 0.9787, 0.4017, 0.6517], ["O", 0.0521, 0.5389, 0.582], ["N", 0.5656, 0.5193, 0.7299], ["O", 0.0645, 0.5444, 0.4696], ["O", 0.7316, 0.5293, 0.3179], ["O", 0.2972, 0.7535, 0.7836], ["O", 0.5139, 0.947, 0.2462], ["O", 0.9744, 0.0326, 0.6157], ["O", 0.8637, 0.7634, 0.7384], ["O", 0.0077, 0.0237, 0.7263], ["Hf", 0.5895, 0.3111, 0.3137], ["Hf", 0.4504, 0.9307, 0.7503], ["O", 0.6433, 0.2431, 0.2507], ["O", 0.0468, 0.557, 0.349], ["O", 0.7057, 0.1236, 0.899], ["O", 0.3868, 0.1368, 0.3249], ["O", 0.6112, 0.0439, 0.802], ["O", 0.1409, 0.9049, 0.6487], ["Hf", 0.9575, 0.921, 0.7996], ["O", 0.6621, 0.3782, 0.9028], ["O", 0.1204, 0.1751, 0.3039], ["O", 0.2239, 0.3008, 0.4296], ["N", 0.5042, 0.3735, 0.3961], ["O", 0.8364, 0.5859, 0.4196], ["Hf", 0.0202, 0.7149, 0.4778], ["O", 0.2405, 0.4372, 0.7423], ["O", 0.5296, 0.4773, 0.6109], ["O", 0.558, 0.4302, 0.4988], ["Hf", 0.7573, 0.018, 0.8494], ["O", 0.736, 0.7545, 0.5283], ["O", 0.8978, 0.1534, 0.8002], ["O", 0.4265, 0.1143, 0.599], ["O", 0.3442, 0.4468, 0.5337], ["Hf", 0.2781, 0.6304, 0.7231], ["O", 0.3966, 0.9134, 0.3956], ["O", 0.8408, 0.9504, 0.2583], ["O", 0.6334, 0.9741, 0.5829], ["O", 0.3353, 0.0238, 0.7406], ["N", 0.6695, 0.9376, 0.4498], ["O", 0.145, 0.7963, 0.5391], ["O", 0.655, 0.3543, 0.576], ["N", 0.7784, 0.3428, 0.6877], ["O", 0.5275, 0.7701, 0.343], ["Hf", 0.3102, 0.2735, 0.3552], ["Hf", 0.6761, 0.3959, 0.439], ["Hf", 0.9066, 0.3887, 0.5249], ["O", 0.2749, 0.2227, 0.7266], ["H", 0.1051, 0.8534, 0.2617], ["H", 0.1231, 0.2095, 0.2676], ["H", 0.4279, 0.8966, 0.2259], ["H", 0.5996, 0.1436, 0.2423], ["H", 0.3511, 0.9955, 0.8924], ["H", 0.6945, 0.4563, 0.9268], ["H", 0.1461, 0.8213, 0.8104], ["H", 0.9789, 0.0261, 0.9036]]}, "definitions": "The barrier for holes is the channel's valence edge less the insulator's, and that for electrons is the insulator's conduction edge less the channel's. By our own rule, the glass's valence edge passes over one filled level for every 20 anions, which in oxides usually puts it 0.2 to 0.7 eV under the highest, and with nitrogen can put it further. Its conduction edge passes over up to as many empty levels that are spread over fewer than ten atoms.", "run_times": ["r²SCAN and HSE06 on the channel in our DFT code, 2 runs (3 to 12 atoms): 8 to 30 s each on 16 vCPUs (AMD EPYC, Intel Xeon).", "melt, quench and vibrations of the glass with PET-MAD, 6 runs (99 atoms): 1,754 to 2,446 s each on 4 vCPUs (AMD EPYC).", "r²SCAN relaxation of the glass in our DFT code, 6 runs (99 atoms): 129 to 827 s each on 16 vCPUs (AMD EPYC, Intel Xeon).", "levels of the glass in our DFT code, once with HSE06 and twice with dielectric-dependent PBE0, 6 runs (99 atoms): 423 to 873 s each on 16 vCPUs (AMD EPYC, Intel Xeon).", "melt and quench of the film with PET-MAD, 16 runs (122 atoms): 1,343 to 2,650 s each on 4 vCPUs (AMD EPYC).", "relaxation of the sheet on the film with PET-MAD and D3, 16 runs (158 atoms): 455 to 1,662 s each on 4 vCPUs (AMD EPYC).", "r²SCAN+rVV10 relaxation of the stack in our DFT code, 16 runs (158 atoms): 114 to 162 s each on 16 vCPUs (AMD EPYC)."]}